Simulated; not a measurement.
{"formula": "Mg2InPN4", "space_group": "Pmn2_1", "property": "lattice thermal conductivity", "of": {"temperature_K": 300}, "method": {"name": "the phonons' Boltzmann equation with three-phonon, four-phonon and isotope scattering, and wave-like tunnelling between branches, on forces from r²SCAN", "program": "The DFT code, phono3py 4.13 and FourPhonon 1.3, with our own scripts for the force constants", "known_error": "In our test of r²SCAN near 300 K on 44 crystals that are bonded in three dimensions, it lay typically 13% above single crystals' measured values and 50% above polycrystals', and one in ten was off by a factor of 2."}, "notes": ["The crystal is taken as perfectly ordered, and any mixing of its elements on one kind of site, as in a solid solution, would usually lower the conductivity, and greatly if their masses differ widely.", "The conductivity is a mean over directions, for the perfect lattice as it is at 0 K, whether or not that survives to this temperature.", "The force constants were fitted to the forces in 86 randomly displaced supercells, with Born charges found by perturbation theory with r²SCAN.", "The strongest bonds set the cubic forces' share, which says little of a loosely held atom.", "The carriers' medians are weighted by the heat that each mode carries, and that of the free path needn't be the product of the other two. These medians follow whichever modes still carry the heat, so more scattering can raise them.", "Branches are counted from the lowest at each wavevector.", "The phonons' mesh has 441 wavevectors, and a listed mode's share of the heat is that of all its equivalent wavevectors together. The modes nearest Γ also stand for the longer waves that the mesh misses, so their shares, and those of the lowest frequencies, depend on the mesh.", "Tunnelling between branches is in the conductivity, and is left out of the shares of the heat and of the medians.", "The grains' walls are taken to scatter every phonon. The values by axis within one grain have the bulk crystal's tunnelling.", "An element's sites are numbered in the order in which the structure lists them.", "Wavevectors q are in the reciprocal axes of the conventional cell.", "The remaining notes are on the crystal's structure and ground state.", "The gap in r²SCAN is typically 20 to 30% too narrow, by our tests."], "structure": {"cell": {"a": 6.433, "b": 5.662, "c": 5.23}, "sites": [["Mg", "4b", 0.2472, 0.169, 0], ["In", "2a", 0, 0.3522, 0.4981], ["P", "2a", 0, 0.676, 0.9925], ["N", "2a", 0, 0.3938, 0.0828], ["N", "2a", 0, 0.6898, 0.6775], ["N", "4b", 0.2078, 0.8188, 0.1046]], "relaxed_in": "r²SCAN", "starting_structure": "a calculated one from the Alexandria database"}, "values": {"conductivity_W_per_m_K": 31, "conductivity_by_axis_W_per_m_K": {"a": 33, "b": 25, "c": 34}, "isotopically_pure_conductivity_W_per_m_K": 31, "conductivity_in_100_nm_grains_W_per_m_K": 9.7, "conductivity_by_axis_within_one_100_nm_grain_W_per_m_K": {"a": 12, "b": 7.2, "c": 9.8}, "frequency_below_which_heat_is_carried_in_100_nm_grains_cm-1": {"50%": 106, "90%": 314}, "percent_of_heat_by_the_lowest_three_branches_in_100_nm_grains": 57, "lattice_thermal_diffusivity_mm2_per_s": 13, "isochoric_heat_capacity_MJ_per_m3_K": 2.31, "heat_carriers": {"median_free_path_nm": 360, "median_speed_km_per_s": 4.0, "median_lifetime_ps": 82, "percent_of_heat_capacity_that_carries_half_the_heat": 0.37}, "frequency_below_which_heat_is_carried_cm-1": {"50%": 60, "90%": 200}, "percent_of_heat_by_frequency_cm-1": {"0 to 50": 34, "50 to 100": 47, "100 to 150": 8, "150 to 200": 1, "200 to 250": 3, "250 to 300": 3, "over 300": 4}, "percent_of_heat_by_branch": {"1": 33, "2": 31, "3": 21, "4": 2, "5": 1, "6": 1, "7 to 48": 11}, "modes_that_carry_the_most_heat": [{"branch": 3, "at": "q = (1/7, 0, 0)", "equivalent_wavevectors": 2, "frequency_cm-1": 59, "speed_km_per_s": 7.6, "lifetime_ps": 140, "percent_of_heat": 4.6}, {"branch": 2, "at": "q = (0, 1/7, 0)", "equivalent_wavevectors": 2, "frequency_cm-1": 35, "speed_km_per_s": 4.1, "lifetime_ps": 390, "percent_of_heat": 4.4}, {"branch": 1, "at": "q = (0, 0, 1/9)", "equivalent_wavevectors": 2, "frequency_cm-1": 28, "speed_km_per_s": 3.9, "lifetime_ps": 520, "percent_of_heat": 4.3}, {"branch": 2, "at": "q = (0, 0, 1/9)", "equivalent_wavevectors": 2, "frequency_cm-1": 30, "speed_km_per_s": 4.1, "lifetime_ps": 440, "percent_of_heat": 4.0}, {"branch": 1, "at": "q = (1/7, 0, 1/9)", "equivalent_wavevectors": 4, "frequency_cm-1": 41, "speed_km_per_s": 4.1, "lifetime_ps": 210, "percent_of_heat": 3.3}, {"branch": 3, "at": "q = (0, 0, 1/9)", "equivalent_wavevectors": 2, "frequency_cm-1": 61, "speed_km_per_s": 8.1, "lifetime_ps": 91, "percent_of_heat": 3.2}, {"branch": 1, "at": "q = (1/7, 1/7, 1/9)", "equivalent_wavevectors": 8, "frequency_cm-1": 55, "speed_km_per_s": 3.9, "lifetime_ps": 110, "percent_of_heat": 3.2}, {"branch": 2, "at": "q = (1/7, 0, 0)", "equivalent_wavevectors": 2, "frequency_cm-1": 32, "speed_km_per_s": 4.3, "lifetime_ps": 300, "percent_of_heat": 3.2}], "heat_capacity_weighted_anharmonic_linewidth_percent_of_frequency": 0.58, "cubic_forces_at_classical_thermal_displacements_percent_of_harmonic": 13, "four_phonon_percent_of_heat_carrying_phonons_scattering": 2, "tunnelling_percent_of_conductivity": 1}, "ground_state": {"method": "r²SCAN", "program": "dft", "energy_above_hull_meV_per_atom": 8, "magnetic_order": "none"}, "notes_on_the_results": {"notes": ["The conductivity would be 2% higher without four-phonon scattering, and unchanged in the relaxation-time approximation.", "Our own correction for the longest sound waves, which phono3py's mesh samples poorly, gives 22% of the conductivity.", "By the fitted force constants, the lowest optical mode at Γ is 111 cm⁻¹, moving the atoms mostly along a, with 84% of its kinetic energy on In and 10% on N (10% on N3); and the lowest mode of the waves that double the cell, at q = (0, 1/2, 0), is 78 cm⁻¹, moving the atoms mostly along a, with 65% of its kinetic energy on In, 16% on N (11% on N3) and 10% on P.", "A separate calculation of its harmonic spectrum, by frozen waves, found no imaginary mode at its own wavevectors."]}, "run_times": {"this_property": ["Drawing of randomly displaced supercells: 2 s on 4 vCPUs (AMD EPYC).", "r²SCAN single point, 62 runs: from 6 s (80 atoms, 4 k-points) to 15 s (80 atoms, 9 k-points) on 16 vCPUs (AMD EPYC), summing to 11 min.", "r²SCAN single point, 28 runs: from 12 s (48 atoms, 4 k-points) to 21 s (80 atoms, 3 k-points) on 4 vCPUs (AMD EPYC), summing to 7.9 min.", "r²SCAN DFPT permittivity and Born charges with their ground state (16 atoms, 96 k-points, further k-points of its own for the field's response): 29 s on 16 vCPUs (AMD EPYC).", "phono3py and FourPhonon, phonon Boltzmann transport with three-phonon scattering and randomly sampled four-phonon processes, after a fit of force constants to given forces (16 atoms, 441 three-phonon q-points): 3.1 min on 16 vCPUs (Intel Xeon).", "Together these used 4.5 vCPU-hours."]}}